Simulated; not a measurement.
{"material": "NiP on ZnS(110)", "family": "metallic compounds on III–V and II–VI semiconductors", "design": {"semiconductor": "ZnS", "face": "(110)", "contact": "NiP"}, "name": "NiP on ZnS(110)", "semiconductor": "ZnS", "semiconductor_face": "(110)", "contact": "NiP", "contact_structure": "relaxed from COD 1537574", "contact_space_group": "Pbca", "spin": "none, so any magnetic order is left out", "terminating_element": null, "segregated_element": null, "method": "Periodic cells of alternating semiconductor and contact, each with two interfaces and its own orientation of the contact, which takes the strain. The learned potential PET-MAD chose each cell's endings and arrangement. Our DFT code then relaxed all but the semiconductor's middle in r²SCAN (PAW, 480 eV). A barrier joins r²SCAN's Fermi level to the bulk's HSE06 band edges through the electrostatic potential in that middle, with spin–orbit coupling in the valence edge. It and the interface energy are means of the cell's two interfaces. The interface energy is against the bulk semiconductor and the strained contact, whose strain energy is the learned potential's, at the chemical potentials given, which are in the middle of any range that is left free, and against the pure element for any added atoms. That with no reservoir has each cell at the potentials that favour it least, of those that the two crystals allow. A relaxation has settled once its forces are under 0.12 eV/Å and the next step promises under 0.03 eV, or once they are under 0.35 eV/Å and two steps have gained under 0.03 eV.", "check_against_measurements": {"summary": "This method failed its comparison with measurements on such contacts. Against 47 published barriers of cleanly laid contacts on III–V crystals, nearly all pure metals and two on an antimony-covered face, it was 0.30 eV off (root mean square), and 0.19 eV too low on average. The difference between two contacts on one crystal was 0.22 eV off, which is worse than the 0.17 eV of predicting none, though the difference between two semiconductors under one metal did beat that. These compounds, the ordered alloys and interface energies are unchecked. So these values are this method's, and aren't known to be a real contact's.", "properties": {}}, "notes": ["with one cell, the barrier is that of the arrangement found, and another search could give a different one", "every interface is clean and at 0 K; the search lets the outer 3 to 4 Å of each crystal mix, which for a reactive metal can take up most or all of the contact, as that may be only 11 Å thick", "the search is short and can miss the lowest arrangement, and the barriers have no image lowering or band bending", "the k-mesh is shifted to leave out the zone's centre, so states at a band's very edge aren't sampled; a negative barrier means that the Fermi level lies in the band, and its size is rough", "VASP supplied the band edges' small steps from the k-mesh to the true extrema, and the spin–orbit shift", "the comparison with measurements above has no II–VI crystal; in a separate one, electron barriers on ZnS, ZnTe and CdTe were nearly 0.4 eV too low"], "electron_barrier_eV": 1.67, "hole_barrier_eV": 1.69, "hse06_band_gap_eV": 3.36, "interface_energy_J_per_m2": 1.48, "interface_energy_with_no_reservoir_J_per_m2": 1.72, "values_are": "means over the cells", "cells_without_a_result": 0, "barrier_standard_error_eV": 0.14, "barrier_standard_error_is": "from the 0.14 eV by which such a contact's cells usually scatter", "chemical_potentials_against_the_elements_eV": {"Zn": -0.98, "S": -0.98, "Ni": -0.47, "P": -0.47}, "cells": [{"contact_face": "(001)", "contact_strains_percent": [-3.8, -4.0], "area_angstrom2": 61.6, "formula": "Ni32P28S42Zn42", "electron_barrier_eV": 1.67, "hole_barrier_eV": 1.69, "interface_energy_J_per_m2": 1.48, "k_mesh": [4, 4, 1], "largest_force_eV_per_angstrom": 0.065, "relaxation_settled": true, "thickest_mixed_layer_angstrom": 0.0, "contact_atoms": 60, "contact_atoms_over_3.6_angstrom_from_the_semiconductors": 39, "structure_from_the_learned_potential": {"lattice_angstrom": [[3.81, 5.388, 0.0], [-7.62, 5.388, 0.0], [-0.063, -0.686, 38.848]], "species": ["P", "P", "P", "P", "Ni", "P", "P", "P", "Ni", "Ni", "P", "Ni", "Ni", "Ni", "Ni", "Ni", "P", "P", "S", "S", "Zn", "Zn", "Zn", "S", "Zn", "S", "S", "Zn", "S", "Zn", "Zn", "Zn", "Zn", "S", "S", "S", "S", "S", "S", "Zn", "Zn", "Zn", "S", "S", "S", "Zn", "Zn", "Zn", "S", "S", "S", "Zn", "Zn", "Zn", "S", "S", "S", "Zn", "Zn", "Zn", "S", "S", "S", "Zn", "Zn", "Zn", "S", "S", "S", "Zn", "Zn", "Zn", "S", "S", "S", "Zn", "Zn", "Zn", "S", "S", "S", "Zn", "Zn", "Zn", "Zn", "Zn", "Zn", "S", "S", "S", "S", "S", "Zn", "Zn", "Zn", "S", "Zn", "Zn", "S", "S", "S", "Zn", "P", "P", "Ni", "Ni", "Ni", "Ni", "Ni", "Ni", "Ni", "Ni", "P", "P", "P", "P", "P", "P", "P", "Ni", "Ni", "Ni", "Ni", "Ni", "Ni", "Ni", "Ni", "P", "P", "P", "P", "P", "P", "P", "P", "P", "Ni", "Ni", "Ni", "Ni", "Ni", "Ni", "Ni", "Ni"], "cartesian_positions_angstrom": [[-4.76, 8.647, -16.331], [-2.927, 3.445, -16.419], [-7.071, 5.902, -15.696], [-0.268, 5.85, -15.706], [-2.637, 3.449, -14.276], [-2.148, 8.79, -14.879], [-3.428, 5.625, -14.764], [-0.679, 3.296, -15.13], [2.0, 6.397, -14.95], [1.141, 2.27, -14.592], [2.317, 4.258, -14.424], [-3.998, 7.708, -14.215], [-7.167, 4.945, -13.652], [-1.548, 6.827, -14.106], [0.253, 4.836, -13.772], [-4.691, 4.33, -13.371], [0.538, 7.008, -13.227], [-5.47, 6.396, -13.057], [-0.007, 3.926, -11.598], [-3.798, 9.482, -11.479], [-1.892, 8.133, -11.401], [-5.665, 8.046, -11.335], [-2.008, 2.675, -11.421], [-3.827, 4.137, -11.288], [-0.001, 5.298, -9.681], [-1.874, 6.718, -9.578], [1.889, 6.688, -9.555], [-3.797, 10.778, -9.544], [-5.737, 6.769, -9.414], [-3.831, 5.481, -9.428], [-1.885, 8.076, -7.647], [-1.905, 2.666, -7.642], [-5.731, 8.132, -7.548], [-0.025, 4.058, -7.668], [-3.795, 9.428, -7.632], [-3.797, 4.039, -7.603], [-1.904, 6.742, -5.728], [-5.714, 6.734, -5.693], [-1.906, 1.34, -5.723], [-3.804, 5.391, -5.705], [-7.616, 5.385, -5.718], [-0.009, 5.383, -5.734], [-3.81, 4.041, -3.81], [-3.81, 9.429, -3.81], [0.0, 4.041, -3.81], [-1.905, 8.082, -3.81], [-5.715, 8.082, -3.81], [-1.905, 2.694, -3.81], [-1.905, 6.735, -1.905], [-5.715, 6.735, -1.905], [-1.905, 1.347, -1.905], [-3.81, 5.388, -1.905], [-3.81, 10.776, -1.905], [0.0, 5.388, -1.905], [-3.81, 4.041, 0.0], [-3.81, 9.429, 0.0], [0.0, 4.041, 0.0], [-1.905, 8.082, 0.0], [-5.715, 8.082, 0.0], [-1.905, 2.694, 0.0], [-1.905, 6.735, 1.905], [-5.715, 6.735, 1.905], [-1.905, 1.347, 1.905], [-3.81, 5.388, 1.905], [-7.62, 5.388, 1.905], [0.0, 5.388, 1.905], [-3.81, 4.041, 3.81], [-3.81, 9.429, 3.81], [0.0, 4.041, 3.81], [-1.905, 8.082, 3.81], [-5.715, 8.082, 3.81], [-1.905, 2.694, 3.81], [-1.909, 6.746, 5.724], [-5.716, 6.735, 5.726], [-1.9, 1.346, 5.718], [-3.81, 5.394, 5.704], [-7.619, 5.377, 5.733], [-0.001, 5.404, 5.69], [0.003, 4.039, 7.567], [-3.804, 4.029, 7.592], [-3.82, 9.435, 7.667], [-1.915, 8.092, 7.637], [-1.893, 2.686, 7.631], [-5.718, 8.07, 7.647], [0.006, 5.422, 9.422], [-3.808, 5.39, 9.469], [-3.816, 10.752, 9.61], [-1.912, 6.75, 9.553], [-5.717, 6.718, 9.565], [1.917, 6.747, 9.563], [0.038, 4.021, 11.263], [-3.829, 4.03, 11.355], [-1.893, 2.75, 11.466], [-1.923, 8.072, 11.505], [-5.706, 8.049, 11.492], [-3.825, 9.412, 11.557], [0.12, 5.518, 12.975], [-3.825, 5.434, 13.182], [-1.866, 6.636, 13.392], [-5.793, 6.73, 13.447], [-1.828, 1.505, 13.453], [-3.877, 10.669, 13.561], [0.637, 4.223, 14.848], [-4.475, 3.904, 14.88], [1.13, 6.352, 15.652], [-1.18, 7.226, 15.57], [-1.094, 3.142, 15.836], [1.164, 2.264, 15.601], [2.645, 4.492, 15.819], [-2.69, 9.126, 15.76], [-4.956, 5.859, 15.809], [-2.733, 4.963, 15.847], [-3.141, 2.886, 16.591], [-0.681, 5.262, 16.507], [-4.401, 7.898, 16.56], [-7.057, 5.68, 16.531], [-1.958, 8.033, 17.525], [0.161, 2.626, 17.557], [-3.907, 5.427, 17.65], [-5.889, 4.693, 18.255], [-1.837, 2.189, 18.38], [-1.915, 5.972, 18.312], [2.031, 3.458, 18.32], [-3.91, 3.41, 18.784], [0.014, 0.775, 18.834], [0.054, 4.757, 18.668], [-3.783, 7.366, 18.847], [1.869, 5.523, 17.601], [-1.875, 4.051, 19.659], [-5.549, 6.426, 19.78], [-0.391, 6.822, 19.783], [-3.831, 9.442, 19.661], [-4.954, 4.414, 20.592], [-1.139, 1.56, 20.562], [-2.546, 6.742, 20.607], [1.091, 3.992, 20.53], [-2.829, 8.781, 21.666], [0.848, 6.097, 21.458], [-2.978, 4.755, 21.486], [0.953, 1.934, 21.437], [-1.167, 7.084, 22.324], [2.898, 4.894, 21.521], [-0.897, 3.491, 21.681], [-5.018, 5.717, 22.508]]}, "structure_relaxed_in_r2scan": {"lattice_angstrom": [[3.81, 5.388, 0.0], [-7.62, 5.388, 0.0], [-0.122, -0.665, 38.971]], "species": ["P", "P", "P", "P", "Ni", "P", "P", "P", "Ni", "Ni", "P", "Ni", "Ni", "Ni", "Ni", "Ni", "P", "P", "S", "S", "Zn", "Zn", "Zn", "S", "Zn", "S", "S", "Zn", "S", "Zn", "Zn", "Zn", "Zn", "S", "S", "S", "S", "S", "S", "Zn", "Zn", "Zn", "S", "S", "S", "Zn", "Zn", "Zn", "S", "S", "S", "Zn", "Zn", "Zn", "S", "S", "S", "Zn", "Zn", "Zn", "S", "S", "S", "Zn", "Zn", "Zn", "S", "S", "S", "Zn", "Zn", "Zn", "S", "S", "S", "Zn", "Zn", "Zn", "S", "S", "S", "Zn", "Zn", "Zn", "Zn", "Zn", "Zn", "S", "S", "S", "S", "S", "Zn", "Zn", "Zn", "S", "Zn", "Zn", "S", "S", "S", "Zn", "P", "P", "Ni", "Ni", "Ni", "Ni", "Ni", "Ni", "Ni", "Ni", "P", "P", "P", "P", "P", "P", "P", "Ni", "Ni", "Ni", "Ni", "Ni", "Ni", "Ni", "Ni", "P", "P", "P", "P", "P", "P", "P", "P", "P", "Ni", "Ni", "Ni", "Ni", "Ni", "Ni", "Ni", "Ni"], "cartesian_positions_angstrom": [[-4.569, 8.564, -16.383], [-2.892, 3.455, -16.696], [-6.926, 5.841, -15.809], [-0.228, 5.751, -15.84], [-2.946, 3.241, -14.566], [-1.737, 8.668, -14.395], [-3.287, 5.569, -15.079], [-0.801, 3.157, -15.127], [1.923, 6.331, -15.038], [1.187, 2.33, -14.829], [2.467, 4.22, -14.532], [-3.866, 7.604, -14.27], [-7.036, 4.941, -13.724], [-1.486, 6.52, -14.179], [0.348, 4.699, -13.899], [-4.396, 4.85, -13.38], [0.585, 6.843, -13.215], [-5.594, 6.632, -13.099], [-0.094, 3.936, -11.626], [-3.857, 9.553, -11.489], [-1.982, 8.333, -11.092], [-5.751, 8.117, -11.295], [-2.076, 2.664, -11.447], [-3.879, 4.147, -11.296], [-0.028, 5.297, -9.707], [-1.918, 6.707, -9.511], [1.839, 6.706, -9.54], [-3.837, 10.828, -9.535], [-5.756, 6.79, -9.402], [-3.872, 5.461, -9.418], [-1.916, 8.08, -7.599], [-1.93, 2.671, -7.632], [-5.751, 8.149, -7.538], [-0.052, 4.06, -7.676], [-3.816, 9.445, -7.63], [-3.826, 4.036, -7.582], [-1.917, 6.732, -5.707], [-5.726, 6.741, -5.692], [-1.918, 1.339, -5.718], [-3.822, 5.394, -5.696], [-7.626, 5.39, -5.714], [-0.018, 5.377, -5.738], [-3.81, 4.041, -3.81], [-3.81, 9.429, -3.81], [0.0, 4.041, -3.81], [-1.905, 8.082, -3.81], [-5.715, 8.082, -3.81], [-1.905, 2.694, -3.81], [-1.905, 6.735, -1.905], [-5.715, 6.735, -1.905], [-1.905, 1.347, -1.905], [-3.81, 5.388, -1.905], [-3.81, 10.776, -1.905], [0.0, 5.388, -1.905], [-3.81, 4.041, 0.0], [-3.81, 9.429, 0.0], [0.0, 4.041, 0.0], [-1.905, 8.082, 0.0], [-5.715, 8.082, 0.0], [-1.905, 2.694, 0.0], [-1.905, 6.735, 1.905], [-5.715, 6.735, 1.905], [-1.905, 1.347, 1.905], [-3.81, 5.388, 1.905], [-7.62, 5.388, 1.905], [0.0, 5.388, 1.905], [-3.81, 4.041, 3.81], [-3.81, 9.429, 3.81], [0.0, 4.041, 3.81], [-1.905, 8.082, 3.81], [-5.715, 8.082, 3.81], [-1.905, 2.694, 3.81], [-1.911, 6.749, 5.723], [-5.719, 6.735, 5.725], [-1.902, 1.345, 5.713], [-3.811, 5.396, 5.702], [-7.622, 5.376, 5.732], [-0.005, 5.405, 5.687], [-0.002, 4.038, 7.561], [-3.805, 4.035, 7.592], [-3.826, 9.436, 7.662], [-1.918, 8.099, 7.634], [-1.898, 2.686, 7.623], [-5.723, 8.071, 7.645], [-0.007, 5.428, 9.407], [-3.809, 5.406, 9.459], [-3.828, 10.75, 9.609], [-1.914, 6.762, 9.548], [-5.729, 6.716, 9.555], [1.905, 6.744, 9.543], [0.014, 4.007, 11.231], [-3.829, 4.059, 11.35], [-1.916, 2.742, 11.45], [-1.918, 8.095, 11.501], [-5.723, 8.042, 11.49], [-3.838, 9.404, 11.542], [0.087, 5.498, 12.945], [-3.818, 5.482, 13.178], [-1.853, 6.667, 13.379], [-5.821, 6.724, 13.446], [-1.855, 1.464, 13.401], [-3.905, 10.637, 13.575], [0.672, 4.209, 14.818], [-4.445, 3.933, 14.892], [1.15, 6.339, 15.626], [-1.145, 7.262, 15.588], [-1.057, 3.178, 15.864], [1.182, 2.267, 15.596], [2.654, 4.474, 15.828], [-2.676, 9.156, 15.743], [-4.936, 5.874, 15.846], [-2.732, 4.952, 15.893], [-3.122, 2.868, 16.577], [-0.64, 5.281, 16.466], [-4.393, 7.913, 16.58], [-7.055, 5.698, 16.516], [-2.023, 8.058, 17.528], [0.155, 2.6, 17.565], [-3.912, 5.432, 17.684], [-5.905, 4.708, 18.29], [-1.873, 2.16, 18.406], [-1.884, 5.961, 18.182], [2.01, 3.415, 18.379], [-3.915, 3.428, 18.781], [0.006, 0.796, 18.848], [0.089, 4.813, 18.744], [-3.731, 7.36, 18.918], [1.881, 5.502, 17.604], [-1.831, 4.035, 19.604], [-5.551, 6.468, 19.773], [-0.412, 6.836, 19.697], [-3.894, 9.478, 19.676], [-4.963, 4.437, 20.571], [-1.071, 1.456, 20.66], [-2.407, 6.805, 20.711], [1.082, 3.967, 20.573], [-2.825, 8.782, 21.602], [0.779, 6.11, 21.404], [-2.948, 4.757, 21.383], [1.027, 1.945, 21.5], [-1.139, 7.193, 22.646], [2.832, 4.804, 21.66], [-0.91, 3.405, 21.735], [-4.974, 5.697, 22.503]]}}], "notes_on_the_results": {"notes": ["the search could add or remove atoms at the chemical potentials given, as if from a reservoir, and the interface energy includes what that gained; had the two crystals been their only source, with pure elements left over, the same cells would give 1.72 J/m², or less if those elements reacted in turn", "the calculated gap is 0.2 to 0.4 eV narrower than the measured one"]}, "run_times": ["structure search with the learned potential PET-MAD (144 atoms): 720 s on 16 vCPUs (AMD EPYC).", "r²SCAN relaxation in our DFT code (144 atoms): 407 s on 16 vCPUs (Intel Xeon).", "r²SCAN single point in our DFT code (144 atoms): 812 s on 16 vCPUs (AMD EPYC)."]}